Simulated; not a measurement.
{"formula": "UCu2Ge2", "space_group": "I4/mmm", "property": "surface energy and work function", "of": {"face": "(1 0 1)", "terminations": ["Cu, with Ge at 0.49 Å beneath it as cut", "U, with Cu at 0.95 Å beneath it as cut"]}, "method": {"name": "r²SCAN on a slab", "program": "dft", "known_error": "In our r²SCAN tests on four faces of Fe and Ni, work functions were 0.25 to 1.0 eV too low, and Fe's mean surface energy matched measurement; other magnets' are untested."}, "notes": ["The slab was started in the crystal's magnetic order, and no other was tried at the face.", "Its f electrons can settle in other orbitals than the crystal's, which isn't checked directly. In our tests that moved a metal's surface energy by about 0.1 J/m², and made an oxide's far too high.", "The surface stress is rough: in our test on one face of a metal, it went from 0.8 to 1.9 N/m with the mesh and the thickness.", "The moments are sizes, for each element's outermost atoms, however deep those lie. Each is within a sphere whose radius is about 0.4 of its atom's shortest bond, so a change in that bond at the face changes the value by that alone.", "The cut breaks 17.7 U–Cu (3.27 to 3.28 Å), 17.7 U–Ge (3.11 to 3.18 Å), 8.9 Cu–Cu (2.85 to 2.92 Å) and 8.9 Cu–Ge (2.43 Å) bonds per nm², for the two new faces together.", "The slab's two sides differ, so its energy and stress are their means, and any pair of numbers is in the order of the terminations.", "The slab is bare and stoichiometric. A learned potential (PET-OMat) chose its cut and starting positions, from which r²SCAN relaxed it, with its middle held. A reconstruction may have been missed, and no other thickness was tried.", "The values leave out spin–orbit coupling.", "The remaining notes are on the crystal's structure and ground state.", "A partly filled 5f shell has several states in r²SCAN, and a calculation can end in one that is up to 0.1 eV per atom above the lowest, with another gap and another ranking of the magnetic orders. In our tests, r²SCAN's volumes for metals with moments on uranium ran from 4% too small to 7% too large.", "DFT can miss strong correlation in the 5f bands of uranium, so the real states at the Fermi level may be quite different.", "r²SCAN can give a metal moments that are too large, or that the real one lacks, and can choose the wrong order."], "caution": "The crystal's structure or ground state is in some doubt; see the notes after the results.", "values": {"mean_surface_energy_J_per_m2": 1.55, "work_function_eV": [4.67, 2.44], "mean_tensile_surface_stress_averaged_over_directions_N_per_m": 0.6, "outer_atoms_move_out_from_slab_middle_A": [{"Cu": -0.38}, {"U": -0.26}], "moment_within_spheres_of_topmost_atoms_μB": [{"U": 2.39}, {"U": 2.69}], "their_moment_within_spheres_in_the_crystal_μB": [{"U": 2.51}, {"U": 2.51}]}, "structure": {"cell": {"a": 4.085, "c": 10.253}, "sites": [["U", "2a", 0, 0, 0], ["Cu", "4d", 0, 0.5, 0.25], ["Ge", "4e", 0, 0, 0.3785]], "relaxed_in": "r²SCAN", "starting_structure": "a calculated one from the Materials Project", "slab": {"atoms": 60, "thickness_A": 11.4, "surface_cell": {"a": 5.9, "b": 15.28, "gamma": 90.4}}}, "ground_state": {"method": "r²SCAN", "program": "dft", "energy_above_hull_meV_per_atom": 0, "magnetic_order": "antiferromagnetic"}, "notes_on_the_results": {"notes": ["Another cut of this face gives 1.49 J/m².", "The remaining notes are on the crystal's structure and ground state.", "The ground state's moments on uranium are the spins alone, without the orbital moments that spin–orbit coupling brings. The real moments on uranium, and their order, may be quite different, and in many such metals they vanish.", "In its magnetic order, a distortion strains the crystal by up to 1.2% and shifts atoms by up to 0.01 Å, which is averaged out in the structure that is given."]}, "run_times": {"this_property": ["The learned potential PET-OMat, first guess at the structure, which DFT may not use (20 atoms): 9 s on 4 vCPUs (Intel Xeon).", "The learned potential PET-OMat, screening and relaxations of candidate slabs, 3 runs (at most 96 atoms): from 42 s (1 face) to 3.6 min (7 faces) on 16 vCPUs, summing to 6.0 min.", "r²SCAN relaxation in a fixed cell, 3 runs (spin-polarised, cell with vacuum): from 15 min (60 atoms, 21 k-points, 5 steps) to 42 min (60 atoms, 21 k-points, 6 steps) on 16 vCPUs (Intel Xeon), summing to 75 min.", "r²SCAN relaxation in a fixed cell (80 atoms, 16 k-points, spin-polarised, cell with vacuum, 5 steps): 16 min on 32 vCPUs (Intel Xeon).", "r²SCAN single point (80 atoms, 30 k-points, spin-polarised, cell with vacuum): 15 min on 32 vCPUs (Intel Xeon).", "r²SCAN single point, 4 runs (spin-polarised): from 8.3 min to 28 min (both of those: 60 atoms, 40 k-points, cell with vacuum) on 16 vCPUs (Intel Xeon), summing to 57 min.", "r²SCAN single point, with its SCF unconverged, 2 runs (80 atoms, 25 k-points, spin-polarised, cell with vacuum): 2.9 to 5.4 h each on 32 vCPUs (Intel Xeon).", "r²SCAN single point, out of memory (80 atoms, 25 k-points, spin-polarised, cell with vacuum): 3 s on 32 vCPUs (Intel Xeon).", "Together these used 318 vCPU-hours.", "These runs were for 4 cuts of its faces together."]}}